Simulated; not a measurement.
{"formula": "BaCu4Ga4", "space_group": "I4/m", "property": "plasma frequency and Fermi velocity", "method": {"name": "r²SCAN", "program": "The DFT code and BoltzTraP2 26.3.1", "known_error": "In our tests on 28 metals, its plasma frequencies missed the measured ones by 13% in the median and were mostly too high, most of all in the magnets Fe and FeSn, at 1.7 and 2.6 times the measured."}, "notes": ["BoltzTraP2 interpolated the bands from 1352 irreducible k-points. The sums over the Fermi surface are at 300 K, without spin–orbit coupling. The plasma frequency is Drude's, unscreened. All electrons are taken to have one mean free path λ, which isn't calculated. Correlations that make electrons heavier are left out."], "structure": {"cell": {"a": 8.519, "c": 4.491}, "sites": [["Ba", "2a", 0, 0, 0], ["Cu", "8h", 0.2031, 0.3243, 0], ["Ga", "8h", 0.1196, 0.6019, 0]], "relaxed_in": "r²SCAN", "starting_structure": "a calculated one from the Alexandria database"}, "values": {"plasma_frequency_eV": 2.83, "rms_fermi_velocity_1e5_m_per_s": 5.72, "resistivity_times_mean_free_path_1e-16_ohm_m2": 40.0, "lowest_plasma_frequency_eV": 2.3, "highest_plasma_frequency_eV": 3.67, "resistivity_times_mean_free_path_along_best_axis_1e-16_ohm_m2": 27.1, "resistivity_times_mean_free_path_along_worst_axis_1e-16_ohm_m2": 52.6}, "ground_state": {"method": "r²SCAN", "program": "dft", "energy_above_hull_meV_per_atom": 79, "magnetic_order": "none"}, "notes_on_the_results": {"notes": ["The plasma frequency is 2.30 eV in the ab plane and 3.67 along c, with a root mean square of 2.83. On their own k-mesh, these sums have 0.17 states per eV and atom at the Fermi level.", "The resistivity times λ is 52.6 × 10⁻¹⁶ Ω m² in the ab plane and 27.1 along c, with a harmonic mean of 40.0."]}, "run_times": {"this_property": ["r²SCAN single point with band energies, 7 runs (9 atoms, 320 k-points): from 10 s (bands at 96 k-points) to 34 s (bands at 1,352 k-points) on 16 vCPUs, summing to 2.4 min.", "BoltzTraP2, band interpolation and Boltzmann transport, 4 runs (9 atoms, 6 bands): from 7 s (96 irreducible k-points) to 15 s (1,352 irreducible k-points) on 4 vCPUs (AMD EPYC), summing to 39 s.", "Together these used 41 vCPU-minutes."]}}